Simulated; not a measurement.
{"film": "Mo2N", "face": "β-Mo₂N(001)", "precursor": "MoCl4", "co_reactants": ["(CH3)3CNH2"], "about": "A calculated cycle of thermal atomic layer deposition (ALD), in growth on one face of the film itself, so it says nothing of nucleation on another material. Its values are calculated, and use a measurement only where they say so. The precursor and the process may never have been tried, and volatility wasn't calculated. * marks an adsorbed species, (g) a gas and (s) a solid. Formulas show which atoms are joined, and no multiple bonds.", "caveat": "In rev-vdW-DF2's tests of this slab with Cl, CO and an adatom, a finer k-mesh than the energies' moved an energy of adsorption by up to 0.03 eV (1.3%), a wider cell (where the site was the same) by 0.01 eV (0.4%), and more held layers by 0.01 eV (0.6%), where the percentages are of those energies' mean size. In rev-vdW-DF2 3.5% of the bulk crystal's phonon modes are imaginary, down to 125i cm⁻¹, so it may distort, though this slab didn't. By that functional's static energies this ending would take up more N wherever the film is stable, so a lone fragment here binds to a face that would probably be partly covered. Vibrations are taken on a rigid slab, so by the reduced mass the stretch of a bond to one of its N, other than H's, can be a quarter or more too low. The film is taken to be this form of the crystal, though it may grow in another, or be amorphous.", "series": ["Thermal ALD on β-Mo₂N(001) with (CH3)3CNH2, in which the metal's precursor changes", "Thermal ALD on β-Mo₂N(001) from MoCl4, in which the co-reactant changes", "Thermal ALD from MoCl4 and (CH3)3CNH2, in which the film or its face changes"], "conditions": "MoCl4 at 10 Pa for 2 s, then (CH3)3CNH2 at 100 Pa for 10 s, each followed by 5 s in vacuum. Single MoCl4 units are in equilibrium with larger molecules, which are taken to land as such units with no barrier.", "method": {"slab": "The slab was cut from the crystal at rev-vdW-DF2's lattice (a = 4.244, c = 7.987 Å), and is 10.3 Å thick, with its lowest 67% of atoms held and Mo and N outermost. In rev-vdW-DF2 it had the lowest surface energy of 12 endings with the film's own formula, of 8 low-index faces that aren't polar, each in its smallest cell.", "dft": "Plane-wave PAW DFT in our DFT code. Each adsorbed fragment and each step was calculated alone on a slab about 11 to 14 Å wide. Learned potentials proposed poses and paths, and rev-vdW-DF2 gave the structures and the adsorbates' harmonic vibrations. r²SCAN+rVV10, optB88-vdW and RPBE are single points on those. optB88-vdW is close kin to rev-vdW-DF2, so their agreement shows little. RPBE has no dispersion, and can leave a molecule unbound on those structures, which acts as a false barrier to its landing, so its kinetics means little for bulky precursors.", "network": "The steps were listed by rule: the loss of each ligand, the scissions of small fragments, chosen transfers of H and of ligands, and the ways to volatile products. A step outside that list may be faster. A metal complex or silane that any of our cycles doses is taken only in the pose in which it lands, even where a step makes it on the face. Some have a form that is lower by 0.2 to about 2 eV, so such a step can be far too slow. A larger ligand breaks down only by the one or two routes that a rough search with the learned potential PET-MAD found easiest, and takes H in one order. That choice matters: for one Ru precursor, adding other cycles' carbon fragments cut the growth 7 to 600 times, and the precursor's own deposition thousands of times. On a nitride the metal can also take one NH3, or a fragment of it, which may have fewer H as ligands leave. It keeps that while its other ligands leave in one assumed order. The metal and its N then join a nitride as at a kink, bare or with one adsorbed O, or in the further run with one halogen, and nitrides can grow in every run. No N bridges two adsorbed metal atoms, and the slab's own N can be bonded to, but leaves only by way of the solid. An amine or a hydrazine gives the metal N only by breaking on the face. For crowding, species with only N, H and the metal count as a co-reactant's, whichever reactant brought their N.", "rates": "Harmonic transition-state theory, on the adsorbates' own modes less a saddle's lowest, with those under 50 cm⁻¹ raised to that, and ideal gases with their full entropy. There's no tunnelling, and equivalent paths count once. Diffusion and a molecule's landing in its adsorbed state are assumed to have no barrier. An atom joins or leaves a solid, with no barrier, as a bare adatom. On a flat face a lone one usually lies well above the solid, so the last ligand may leave more easily at a real step or island. A metal atom can also do so with one of the face's O, as at a kink, and in a further run with one halogen. Either can give etching, which may or may not be real. Where DFT's layers of a compound film's own elements, or of Al or Zn, gather into islands, atoms also pass straight between those and the solids, which can speed etching as well as growth, though a step's values are a lone adatom's. Other atoms first have to leave theirs.", "simulation": "Our own mean-field rate equations, with 15 sites a nm² and nothing fitted to measurements, ran from the clean face for up to 100 cycles. Residues can go on building up for thousands, so even a growth that isn't marked as still changing may later fall, or stop. By-products never return, one with a metal, Si or B but no C or H leaves no faster than its vapour pressure in that functional allows (where it isn't also a reactant, and the calculated solids and 100 Pa of O2 can make it up; RPBE's is often many powers of ten above the others', and can give false etching), and the face keeps its structure. In a cycle, residues stay on top and block the face, and a solid that their chemical potentials favour is only noted. The precursor was also run by itself, on the steps that all its cycles on this face share, and once more with its metal's carbides, nitrides, oxides and phosphides free to grow and one atomic layer of the film within reach. Any carbon of its own can also become graphite, with no barrier, in a third such run, and in no other. In those three its own O, and its N except on a nitride, are crowded as its other fragments are. No other solid has a surface of its own, so the model can miss the growth of an oxide that ends a real window. The cycles ended sooner only where they repeated exactly, or were very slow to integrate. Any others are marked as still changing if their deposit varied by over 5% plus 0.005 atoms a nm² in the last 30, unless they swing. A swing's mean can depend on the time steps. The metal and each calculated compound of the film's two elements can grow, with no barrier to nucleation or to mixing, though a bare metal atom reaches a compound only through its pure solid, and one atomic layer of the earlier film can react in each cycle, or in the whole of a reactant's run by itself. Many windows rest on that depth. Bare foreign adatoms that are under 1e-20 a site name no solid, unless the face also holds islands of them, or bare carbon chains.", "crowding": "A fragment's binding weakens as in DFT's layers of it, or of one with the same two or more atoms other than H, and steeply beyond the densest, which a small cell can make too sharp for a large ligand. Any other, and NH3, is raised by the layer's spreading pressure times its van der Waals footprint, and if it's volatile by at most its binding. Any attraction in DFT's layers is left out, unless single atoms gather into islands. A gas with a calculated vapour pressure counts as volatile above 1e-4 Pa, a sharp switch that can itself start or stop the growth. Only this cycle's own layers lend their curves, so another cycle on this face may crowd the same fragment differently. A molecule that may lie on top of the layer takes almost no room, so one that evaporates slowly can pile up past a layer. A metal complex's saddle is raised as its reactants are, and any other by the mean of its two sides. There are no hydrogen bonds between unlike species, so NH3 and H2O are hindered too much. In 5678 of our rev-vdW-DF2 calculations of a fragment or a saddle in a layer of another, made after this rule was chosen, the mean rise was 0.52 eV, and 0.80 eV by this rule, whose mean error was 0.50 eV (77% of the rises' mean size). 40% of those layers were of O, CO, Cl or F, and 75% on pure metals. A full layer can jam, since a step's products need their whole size in it, which can give a false lack of growth. Growth can be very sensitive to those sizes: making one residue 7% smaller cut one cycle's a hundredfold, and giving fragments that differ only in H their own sizes, in place of one, moved some onsets by over 200 K, in several functionals alike. The model also assumes that H crowds only H, that bare metal atoms crowd only each other, that a co-reactant's own O, N, halogen, Si, B, Al or Zn species crowd only each other (but for O beside a halide or oxide precursor), and that all the rest crowd each other. In DFT's layers those groups do crowd each other. The assumption stands in for a real layer's defects and for reactions on top of it, so the groups' amounts can add up to more than a real face holds. One further run has a single group. Where a layer was calculated in two cells, and its lone fragment binds more strongly in the wider one than in the narrower, that gain is left out, as is any smaller repulsion."}, "checks_against_measurements": ["This model missed our pass mark against published processes (70% of each outcome right, and temperatures within 50 K, better than guessing their median and 75% in order). So did an earlier version, whose cases guided its changes. It ran at its own doses, on flat faces, and is fitted to no case, but wasn't built blind to any. Growth counted, self-limited or not, at any temperature that the paper tried, unless one foreign solid stayed favoured. The figures are rev-vdW-DF2's. Its new cases are too few for a pass. Of 6 processes that grew the metal, it grew it in 3, but all of those are just old cases with one more dose. In 6 that grew an oxide or a nitride, it grew no metal, but nothing else either. For 7 precursors, its temperatures of decomposition were a mean 219 K from the published ones (42% of the absolute temperature; +162 K with its sign), or 120 K (23%; +40 K) if their carbon can become graphite, against 85 K for guessing their median. Many of the published ones are only upper bounds, and one is disputed. On the old cases, which are no test of the changes, it grew the metal in 19 of the 24 that did (RPBE in 4, and rev-vdW-DF2 in 2 if every adsorbate crowds every other), and wrongly in 3 of the 11 that didn't. It was off by 78 K (16%; +58 K) in 18 lowest reported temperatures of growth, against 47 K for guessing, and by 267 K (50%; +255 K) in 8 of decomposition, or 126 K (24%; +37 K) with graphite, against 86 K. Temperatures outside 50 to 650 °C count as those ends, and without graphite 9 of the 15 precursors didn't decompose below 650 °C. Most of the processes that grew the metal burn the ligands of Ru, Rh or Ir, and none confirms the model's growth from a chloride, or of a silicide or an aluminide.", "The model also missed our pass mark on published processes for Co, Cu, Ni, Pt, W and four nitrides, with no silicide or aluminide among them. They were listed beforehand, but the model was then changed after runs on closely related cycles, and a few weren't calculated. In rev-vdW-DF2 it grew the metal in 13 of 15 that did (7 if every adsorbate crowds every other, and 4 in RPBE), though two of those were only a Cu precursor's own decomposition. The count stayed at 13 until more of nitrogen's steps were added, which made it 14, but that came after these results had been seen, so the gain is no test. It grew the metal in just 2 of 12 more that had been set aside as poorer tests. It grew a conducting nitride in 2 of 10 that did, and only from 450 °C. Of 28 that gave an oxide, another nitride or nothing, it wrongly grew the conductor in 11 (4 with that crowding), and nothing in 14. With O₂ or O₃ as the only co-reactant, all 12 processes of Co, Cu, Ni and W really gave oxides, but it gave the metal in 7. It was off by a mean 122 K (23% of the absolute temperature; +89 K with its sign) in 11 lowest reported temperatures of growth, most of all on the nitrides, against 79 K for guessing their median. In 11 temperatures of decomposition, many only bounds and none on Cu or Ni, it was off by 264 K (51%; +264 K), or 135 K (26%; +84 K) with graphite, against 66 K. Those figures count as 650 °C the 2 that didn't grow below that, and the 7 that didn't decompose (1 with graphite).", "Against the tabulated enthalpies of 26 whole reactions of 12 precursors (halides, carbonyls and RuO₄), for each molecule of precursor, the mean absolute error was 1.57 eV (47% of the mean size) in rev-vdW-DF2, 1.59 (47%) in r²SCAN+rVV10, 1.94 (57%) in optB88-vdW and 1.76 (52%) in RPBE. Every one was too far uphill in every method, so the methods' spread doesn't show this error. VASP repeated three of them in all but RPBE, and was a further 0.05 to 0.36 eV uphill (2% to 13% of the error). In rev-vdW-DF2, 93 differences between them of over 0.3 eV (5.1 on average) were 15% off, and 95% had the right sign. So rev-vdW-DF2 missed our pass mark (0.5 eV and 15%). For 3 that burn two precursors' ligands, the mean absolute error was 5.53 eV (8.9% of the mean size) in rev-vdW-DF2, 4.46 (7.1%) in r²SCAN+rVV10, 5.67 (9.1%) in optB88-vdW and 4.88 (7.8%) in RPBE. So rev-vdW-DF2 missed our pass mark (the same).", "Against 15 barriers of small molecules on Ru, Rh, Ir and NiAl, derived from measurements (three are those of functionals that match molecular beams, one of them RPBE), the mean absolute error was 0.41 eV (46% of the mean size) in rev-vdW-DF2, 0.50 (55%) in r²SCAN+rVV10, 0.35 (39%) in optB88-vdW and 0.16 (18%) in RPBE. On average rev-vdW-DF2 put the 7 from the gas 0.56 eV (77%) too low, the 5 splittings on the surface 0.29 eV (31%) too low and the 3 recombinations 0.28 eV (22%) too high. In rev-vdW-DF2, 29 differences between them of over 0.2 eV (0.87 on average) were 58% off, and 86% had the right sign. So rev-vdW-DF2 missed our pass mark (0.2 eV and 25%, with differences under 50% off and 85% right in sign). RPBE met it. Trends between faces are barely tested. No measured case had a halogen, a precursor or a large ligand, or was on Mo or a silicide.", "Against 9 binding energies of H, O and small molecules on Ru, Rh and Ir, derived from measurements, the mean absolute error was 0.33 eV (29% of the mean size) in rev-vdW-DF2, 0.49 (43%) in r²SCAN+rVV10, 0.33 (29%) in optB88-vdW and 0.29 (25%) in RPBE. In rev-vdW-DF2, all of them were too strong. RPBE's error is mostly that of NH₃ and two alkanes, which it binds too weakly or not at all. In rev-vdW-DF2, 7 differences between them of over 0.2 eV (0.61 on average) were 25% off, and 100% had the right sign. So rev-vdW-DF2 missed our pass mark (0.2 eV and 25%, with differences under 50% off and 85% right in sign). Trends between faces are barely tested. No measured case had a halogen, a precursor or a large ligand, or was on Mo or a compound."], "this_network": {"fragments": 108, "steps": {"with a saddle": 180, "with no saddle on their lowest proposed path": 3, "with an estimated top": 17, "dropped, since a fragment of theirs falls apart by itself": 1, "left out for want of a value": 2}, "layers": 13, "left_out": ["MoCl2* + H* → MoCl* + HCl*", "Mo(NH2)Cl2* + H* → Mo(NH2)Cl* + HCl*"]}, "how_steps_are_given": "Each functional's list is the reaction energy and the barrier (electronic, in eV), and log10 of the rate constant per second at 200, 300 and 400 °C. All are for the bare face, and count from reactants that lie apart, so crowding changes them. A rate is the constant times each reactant's coverage, and a landing's is for one site at its dose's pressure. The bonds and the prefactor are rev-vdW-DF2's, and the prefactor goes with the electronic barrier at 300 °C. The lists of fastest steps rank only scissions, chosen transfers and desorption, and not additions or most other reverse steps, which may be faster.", "cycle": {"simulation": "rev-vdW-DF2's at 400 °C", "outcome": "no growth of Mo2N", "route": "A closed route for one unit of film, which doesn't run at any useful rate. It's pieced together from the commonest steps in any of that simulation's cycles, with a preference for taking up a co-reactant and for ordinary by-products.", "net": {"reaction": "2 MoCl4(g) + 8/3 (CH3)3CNH2(g) → Mo2N(s) + 8/3 CH3C(CH2)CH3(g) + 5/6 N2(g) + 8 HCl(g)", "electronic energy, and free energy at 200, 300 and 400 °C with each gas at 1 bar, in eV": {"rev-vdW-DF2": [3.89, -1.49, -2.4, -3.32], "r²SCAN+rVV10": [5.26, -0.13, -1.04, -1.95], "optB88-vdW": [4.31, -1.07, -1.98, -2.9], "RPBE": [4.02, -1.36, -2.27, -3.19]}, "agreement": "The functionals agree on the sign at 300 °C, where they differ by up to 1.36 eV, or 71% of its mean size."}, "doses": [{"dose": "MoCl4", "sum": "2 MoCl4(g) + N* → Mo2N(s) + 8 Cl*", "steps": [{"step": "MoCl4(g) → MoCl4*", "times": "2", "rev-vdW-DF2": [-5.88, 0.0, 3.7, 3.7, 3.6], "r²SCAN+rVV10": [-6.46, 0.0, 3.7, 3.7, 3.6], "optB88-vdW": [-6.0, 0.0, 3.7, 3.7, 3.6], "RPBE": [-3.81, 0.0, 3.7, 3.7, 3.6]}, {"step": "MoCl4* → MoCl3* + Cl*, with no saddle by assumption", "times": "2", "note": "Many starts of MoCl4* fell apart as they relaxed on the learned potential PET-MAD, so the simulation lets it split and rejoin with no saddle, beside any path that has one. DFT didn't test that.", "reaction_energy_eV": {"rev-vdW-DF2": 0.16, "r²SCAN+rVV10": 0.51, "optB88-vdW": 0.29, "RPBE": 0.21}}, {"step": "MoCl3* → MoCl2* + Cl*", "times": "2", "rev-vdW-DF2": [-0.37, 0.0, 12.3, 12.3, 12.3], "r²SCAN+rVV10": [-0.35, 0.0, 12.3, 12.3, 12.3], "optB88-vdW": [-0.36, 0.0, 12.3, 12.3, 12.3], "RPBE": [-0.35, 0.0, 12.4, 12.4, 12.4], "bonds_at_the_saddle": "Mo–Cl 3.16 Å", "log10_prefactor": 12.3}, {"step": "MoCl2* → MoCl* + Cl*", "times": "2", "rev-vdW-DF2": [0.31, 0.63, 6.4, 7.5, 8.4], "r²SCAN+rVV10": [0.36, 0.57, 6.9, 8.0, 8.7], "optB88-vdW": [0.35, 0.67, 6.0, 7.2, 8.0], "RPBE": [0.18, 0.73, 5.3, 6.6, 7.6], "bonds_at_the_saddle": "Mo–Cl 3.13 Å", "log10_prefactor": 13.1}, {"step": "MoCl* → Mo* + Cl*", "times": "2", "rev-vdW-DF2": [0.43, 0.55, 6.4, 7.5, 8.2], "r²SCAN+rVV10": [0.54, 0.54, 6.5, 7.5, 8.2], "optB88-vdW": [0.42, 0.53, 6.7, 7.7, 8.3], "RPBE": [0.76, 0.82, 3.6, 5.1, 6.1], "bonds_at_the_saddle": "Mo–Cl 3.15 Å", "log10_prefactor": 12.3}, {"step": "Mo* → Mo(s)", "times": "2", "reaction_energy_eV": {"rev-vdW-DF2": -2.04, "r²SCAN+rVV10": -2.27, "optB88-vdW": -1.96, "RPBE": -2.14}}, {"step": "2 Mo(s) + N* → Mo2N(s)", "reaction_energy_eV": {"rev-vdW-DF2": 0.17, "r²SCAN+rVV10": 0.2, "optB88-vdW": 0.15, "RPBE": 0.36}}]}, {"dose": "(CH3)3CNH2", "sum": "8/3 (CH3)3CNH2(g) + 8 Cl* → 8/3 CH3C(CH2)CH3(g) + 5/6 N2(g) + 8 HCl(g) + N*", "steps": [{"step": "(CH3)3CNH2(g) → (CH3)3CNH2*", "times": "8/3", "rev-vdW-DF2": [-1.59, 0.0, 5.0, 4.9, 4.9], "r²SCAN+rVV10": [-1.75, 0.0, 5.0, 4.9, 4.9], "optB88-vdW": [-1.67, 0.0, 5.0, 4.9, 4.9], "RPBE": [-0.46, 0.0, 4.8, 4.2, 3.8]}, {"step": "(CH3)3CNH2* → CH3C(CH3)CH3* + NH2*", "times": "8/3", "rev-vdW-DF2": [-0.3, 1.31, 0.9, 3.0, 4.5], "r²SCAN+rVV10": [-0.43, 1.38, 0.1, 2.4, 4.0], "optB88-vdW": [-0.32, 1.3, 1.0, 3.1, 4.6], "RPBE": [0.04, 1.45, -0.7, 1.7, 3.4], "bonds_at_the_saddle": "C–N 2.39 Å", "log10_prefactor": 14.5}, {"step": "CH3C(CH3)CH3* → CH3C(CH2)CH3* + H*", "times": "8/3", "rev-vdW-DF2": [-0.38, 0.36, 10.5, 11.0, 11.3], "r²SCAN+rVV10": [-0.35, 0.42, 9.8, 10.4, 10.9], "optB88-vdW": [-0.28, 0.46, 9.4, 10.1, 10.6], "RPBE": [-0.13, 0.59, 8.0, 9.0, 9.6], "bonds_at_the_saddle": "C–H 1.55 Å", "log10_prefactor": 14.1}, {"step": "CH3C(CH2)CH3* → CH3C(CH2)CH3(g)", "times": "8/3", "rev-vdW-DF2": [1.43, 1.43, 2.5, 5.1, 6.9], "r²SCAN+rVV10": [1.68, 1.68, -0.2, 2.9, 5.0], "optB88-vdW": [1.44, 1.44, 2.4, 5.0, 6.8], "RPBE": [0.12, 0.12, 13.0, 13.1, 13.1], "log10_prefactor": 17.7}, {"step": "NH2* → NH* + H*", "times": "8/3", "rev-vdW-DF2": [-0.28, 1.1, 2.9, 4.7, 6.0], "r²SCAN+rVV10": [-0.14, 1.23, 1.5, 3.5, 5.0], "optB88-vdW": [-0.21, 1.15, 2.4, 4.3, 5.6], "RPBE": [-0.09, 1.25, 1.4, 3.4, 4.9], "bonds_at_the_saddle": "N–H 1.34 Å", "log10_prefactor": 14.4}, {"step": "NH* → H* + N*", "times": "8/3", "rev-vdW-DF2": [-0.07, 1.09, 2.9, 4.7, 6.0], "r²SCAN+rVV10": [-0.04, 1.09, 2.9, 4.7, 5.9], "optB88-vdW": [-0.01, 1.12, 2.5, 4.4, 5.7], "RPBE": [0.01, 1.11, 2.6, 4.5, 5.8], "bonds_at_the_saddle": "N–H 1.45 Å", "log10_prefactor": 14.3}, {"step": "Cl* + H* → HCl*", "times": "8", "rev-vdW-DF2": [2.0, 2.06, -9.1, -5.2, -2.5], "r²SCAN+rVV10": [2.1, 2.12, -9.8, -5.8, -3.0], "optB88-vdW": [1.96, 2.03, -8.8, -5.0, -2.3], "RPBE": [1.79, 1.84, -6.8, -3.3, -0.9], "bonds_at_the_saddle": "Cl–H 1.41 Å", "log10_prefactor": 12.9}, {"step": "HCl* → HCl(g)", "times": "8", "rev-vdW-DF2": [0.44, 0.44, 9.8, 10.4, 10.9], "r²SCAN+rVV10": [0.52, 0.52, 8.9, 9.7, 10.3], "optB88-vdW": [0.47, 0.47, 9.5, 10.2, 10.7], "RPBE": [-0.04, 0.0, 13.0, 13.1, 13.1], "log10_prefactor": 14.3}, {"step": "2 N* → N2*", "times": "5/6", "rev-vdW-DF2": [1.16, 2.63, -15.4, -10.5, -7.1], "r²SCAN+rVV10": [1.11, 2.58, -14.9, -10.0, -6.7], "optB88-vdW": [1.17, 2.56, -14.7, -9.9, -6.6], "RPBE": [1.05, 2.5, -14.0, -9.3, -6.1], "bonds_at_the_saddle": "N–N 2.15 Å", "log10_prefactor": 12.6}, {"step": "N2* → N2(g)", "times": "5/6", "rev-vdW-DF2": [1.45, 1.45, 1.8, 4.4, 6.2], "r²SCAN+rVV10": [1.52, 1.52, 1.1, 3.8, 5.7], "optB88-vdW": [1.38, 1.38, 2.6, 5.0, 6.8], "RPBE": [0.55, 0.55, 11.4, 12.3, 12.9], "log10_prefactor": 17.1}]}]}, "competing_reactions": {"fastest_steps_of_each_reactant_and_ligand": {"MoCl4*": [{"step": "MoCl4* → MoCl3* + Cl*, with no saddle by assumption", "values": "as above"}, {"step": "MoCl4* → MoCl3* + Cl*", "rev-vdW-DF2": [0.16, 0.53, 7.0, 8.0, 8.7], "r²SCAN+rVV10": [0.51, 0.9, 3.0, 4.7, 5.9], "optB88-vdW": [0.29, 0.65, 5.7, 6.9, 7.8], "RPBE": [0.21, 0.64, 5.8, 7.0, 7.8], "bonds_at_the_saddle": "Mo–Cl 2.94 Å", "log10_prefactor": 12.6}, {"step": "MoCl4* + H* → MoCl3* + HCl*", "note": "Its top isn't a converged saddle, but is held where a learned potential's was.", "rev-vdW-DF2": [2.16, 2.59, -13.7, -8.8, -5.4], "r²SCAN+rVV10": [2.61, 2.77, -15.7, -10.4, -6.7], "optB88-vdW": [2.24, 2.75, -15.4, -10.2, -6.5], "RPBE": [2.0, 2.61, -14.0, -9.0, -5.5], "log10_prefactor": 13.9}, {"step": "MoCl4* → MoCl4(g)", "rev-vdW-DF2": [5.88, 5.88, -42.9, -32.1, -24.6], "r²SCAN+rVV10": [6.46, 6.46, -49.1, -37.3, -29.0], "optB88-vdW": [6.0, 6.0, -44.2, -33.3, -25.6], "RPBE": [3.81, 3.81, -20.9, -14.0, -9.2], "log10_prefactor": 19.5}], "(CH3)3CNH2*": [{"step": "(CH3)3CNH2* → CH3C(CH2)(CH3)NH2* + H*", "rev-vdW-DF2": [-0.2, 0.65, 6.7, 7.6, 8.3], "r²SCAN+rVV10": [-0.24, 0.68, 6.3, 7.3, 8.0], "optB88-vdW": [-0.12, 0.73, 5.8, 6.9, 7.7], "RPBE": [0.09, 0.89, 4.0, 5.5, 6.5], "bonds_at_the_saddle": "C–H 1.53 Å", "log10_prefactor": 13.3}, {"step": "(CH3)3CNH2* → (CH3)3CNH2(g)", "rev-vdW-DF2": [1.59, 1.59, 1.1, 3.9, 5.8], "r²SCAN+rVV10": [1.75, 1.75, -0.5, 2.5, 4.7], "optB88-vdW": [1.67, 1.67, 0.2, 3.2, 5.2], "RPBE": [0.46, 0.46, 13.0, 13.1, 13.1], "log10_prefactor": 17.9}, {"step": "(CH3)3CNH2* → CH3C(CH3)CH3* + NH2*", "values": "as above"}]}, "the_precursor_alone": {"about": "One dose and purge of the precursor on the clean face at 400 °C, in rev-vdW-DF2's simulation.", "gases_given_off_less_taken_up_per_nm2": {"MoCl4(g)": -2.1, "MoCl3(g)": 0.0087}, "left_on_each_nm2": {"Cl*": 5.5, "N*": 5.0, "MoCl4*": 0.69}, "one_of_its_routes": "MoCl4(g) → MoCl4*", "steps": [{"step": "MoCl4(g) → MoCl4*", "values": "as above"}]}, "by_thermodynamics": {"about": "Each reactant's most favourable overall reaction by itself or with the film, whatever its rate, among the calculated solids and this network's gases, by rev-vdW-DF2's free energy at 300 °C.", "MoCl4": {"reaction": "Mo2N(s) + MoCl4(g) → 2 MoCl2(s) + MoN(s)", "electronic energy, and free energy at 200, 300 and 400 °C with each gas at 1 bar, in eV": {"rev-vdW-DF2": [-2.56, -1.28, -1.04, -0.79], "r²SCAN+rVV10": [-2.58, -1.3, -1.05, -0.8], "optB88-vdW": [-2.72, -1.44, -1.19, -0.94], "RPBE": [-1.1, 0.18, 0.43, 0.68]}, "agreement": "The functionals disagree on the sign at 300 °C, where they differ by up to 1.62 eV, or 175% of its mean size."}, "(CH3)3CNH2": {"reaction": "9 Mo2N(s) + (CH3)3CNH2(g) → 4 Mo2C(s) + 10 MoN(s) + 11/2 H2(g)", "electronic energy, and free energy at 200, 300 and 400 °C with each gas at 1 bar, in eV": {"rev-vdW-DF2": [-1.06, -4.14, -4.53, -4.91], "r²SCAN+rVV10": [-0.79, -3.88, -4.26, -4.65], "optB88-vdW": [-1.09, -4.17, -4.56, -4.95], "RPBE": [0.55, -2.53, -2.92, -3.31]}, "agreement": "The functionals agree on the sign at 300 °C, where they differ by up to 1.64 eV, or 40% of its mean size."}}, "decomposition_in_the_gas": {"method": "Single points in Gaussian bases in our DFT code, on PBE0-D3(BJ) structures, for the single steps that a search with the learned potential OrbMol-v2 found likeliest. Saddles have transition-state theory's rates, and bonds that break without one a ceiling, from rejoining at every collision. The rates are for 10 Pa of the vapour in 100 Pa of N2, and are forward ones alone, so less is lost where the products rejoin. Surfaces, chains and routes of several steps aren't counted, and can be far faster. Against 5 measured rates of silanes' and aluminium alkyls' eliminations at high pressure, the rates were off by a mean factor of 18.1 in ωB97M-V, 19.8 in PBE0-D3(BJ) and 86.0 in r²SCAN-D4. As free-energy barriers, in ωB97M-V, 8 differences between them of over 0.2 eV (0.68 on average) were 29% off, and 100% had the right sign. So ωB97M-V missed our pass mark (tenfold, with differences under 50% off and 85% right in sign). No transition metal's rate was checked, nor the slowing at low pressure. These rates aren't in the simulation.", "MoCl4": {"fastest_at_400_°C": "MoCl4 → MoCl3 + Cl", "log10 of a ceiling on the calculated channels' forward rate per second at 200, 300 and 400 °C": {"ωB97M-V": [-19.1, -13.3, -9.4], "PBE0-D3(BJ)": [-20.2, -14.2, -10.2], "r²SCAN-D4": [-22.6, -16.1, -11.7], "ωB97M(2)": [-20.0, -14.1, -10.0], "CCSD(T)": [-18.8, -13.1, -9.2]}}, "(CH3)3CNH2": {"fastest_at_400_°C": "(CH3)3CNH2 → CH3C(CH3)NH2 + CH3", "log10 of a ceiling on the calculated channels' forward rate per second at 200, 300 and 400 °C": {"ωB97M-V": [-17.9, -11.6, -7.0], "PBE0-D3(BJ)": [-16.1, -9.9, -5.6], "r²SCAN-D4": [-13.8, -7.9, -3.9], "ωB97M(2)": [-18.6, -12.3, -7.6], "CCSD(T)": [-18.3, -11.8, -7.1]}}}}, "simulated_growth": {"about": "Simulated every 25 °C. Growth is the metal's atoms a nm² in the last cycle, and counts from 0.15. It's unlimited, as in chemical vapour deposition, if it's over 30 or if a dose of the precursor by itself still deposits over a quarter as much after 200 to 1,900 s of it, on the shared steps, which lack any traps or routes that this cycle's add. That deposit may then still be changing, by tenfold or more. What one reactant deposits otherwise is named at about that share, and etching is a net loss of the metal. Such rates assume an endless supply of gas. Self-limited growth needn't be saturated, since the cycle may clear the residues that stop a reactant by itself. A window is where growth is self-limited, the metal's share of the deposit is within 9 at.% of the film's, the precursor doesn't go on depositing with its residues, and no foreign solid is named. One is named only if it's favoured at the end of every dose (in unlimited growth, of the precursor's), among the elements and the incomplete set of compounds, nearly all binary, that were calculated. The face also has to hold over one atom a nm² of each of its foreign elements, even if only in whole ligands, so a solid may be favoured within a window too. Of several, the one that gains most for each of its atoms is named, though another may be more stable. All four functionals put every checked deposition from a halide, a carbonyl or RuO4 too far uphill, by about half of its enthalpy's mean size, so a lack of growth, or etching, may be false even where they agree.", "doubt": "On a nitride the model has only some of the states through which a real cycle may run, and the metal has to lose its halogens and organic ligands before it joins the film. That can decide the outcome, so a lack of growth may be false.", "rev-vdW-DF2": {"outcomes": {"50 to 250 °C": "no growth of Mo2N, with solid MoCl2 favoured", "275 to 450 °C": "no growth of Mo2N", "475 to 500 °C": "no growth of Mo2N, with solid C favoured", "525 to 650 °C": "etching, with solid C favoured"}, "°C": [100, 150, 200, 250, 300, 350, 400], "Mo in a cycle": [0, 0, 0, 0, 0, 0, 0], "N in a cycle": [0, 0, 0, 0, 0, 0, 0], "Mo from the precursor alone": [0, 0, 0, 0, 0, 0, 0], "still_changing_in_the_last_cycle": "500 and 575 to 650 °C", "at_400_°C_where_the_cycles_give_no_growth": {"left_on_each_nm2": {"N*": 5.6, "Cl*": 5.5, "MoCl4*": 0.6}}}, "r²SCAN+rVV10": {"outcomes": {"50 to 325 °C": "no growth of Mo2N, with solid MoCl2 favoured", "350 to 500 °C": "no growth of Mo2N", "525 to 550 °C": "no growth of Mo2N, with solid C favoured", "575 to 650 °C": "etching, with solid C favoured"}, "°C": [100, 150, 200, 250, 300, 350, 400], "Mo in a cycle": [0, 0, 0, 0, 0, 0, 0], "N in a cycle": [0, 0, 0, 0, 0, 0, 0], "Mo from the precursor alone": [0, 0, 0, 0, 0, 0, 0], "still_changing_in_the_last_cycle": "525 °C", "at_400_°C_where_the_cycles_give_no_growth": {"left_on_each_nm2": {"Cl*": 5.8, "N*": 5.6, "MoCl4*": 0.72}}}, "optB88-vdW": {"outcomes": {"50 to 325 °C": "no growth of Mo2N, with solid MoCl2 favoured", "350 to 450 °C": "no growth of Mo2N", "475 to 500 °C": "no growth of Mo2N, with solid C favoured", "525 to 650 °C": "etching, with solid C favoured"}, "°C": [100, 150, 200, 250, 300, 350, 400], "Mo in a cycle": [0, 0, 0, 0, 0, 0, -0.0053], "N in a cycle": [0, 0, 0, 0, 0, 0, 0], "Mo from the precursor alone": [0, 0, 0, 0, 0, 0, 0], "still_changing_in_the_last_cycle": "525 and 575 to 600 °C", "at_400_°C_where_the_cycles_give_no_growth": {"left_on_each_nm2": {"N*": 5.6, "Cl*": 2.5, "MoCl4*": 1.6}}}, "RPBE": {"outcomes": {"50 to 250 °C": "no growth of Mo2N", "275 to 325 °C": "no growth of Mo2N, with solid MoCl2 favoured", "350 to 425 °C": "no growth of Mo2N", "450 to 550 °C": "etching", "575 to 650 °C": "etching; a dose converts or removes nearly all of the main solid within reach, so the amounts may depend on that assumed depth"}, "°C": [100, 150, 200, 250, 300, 350, 400], "Mo in a cycle": [0, 0, 0, 0, 0, 0, -0.021], "N in a cycle": [0, 0, 0, 0, 0, 0, 0], "Mo from the precursor alone": [0, 0, 0, 0, 0, 0, 0], "still_changing_in_the_last_cycle": "250 °C", "at_400_°C_where_the_cycles_give_no_growth": {"left_on_each_nm2": {"Cl*": 6.1, "N*": 5.7}}}, "rev-vdW-DF2, if every adsorbate crowds every other": {"50 to 600 °C": "no growth of Mo2N", "625 to 650 °C": "etching"}, "rev-vdW-DF2, if a metal atom can join or leave the film with one halogen, as at a kink": {"50 to 250 °C": "no growth of Mo2N, with solid MoCl2 favoured", "275 to 450 °C": "no growth of Mo2N", "475 to 500 °C": "no growth of Mo2N, with solid C favoured", "525 to 650 °C": "etching, with solid C favoured"}}, "one_simulated_cycle": {"about": "Cycle 100 of rev-vdW-DF2's simulation at 400 °C, on each nm². Only the largest amounts are given.", "doses": [{"dose": "MoCl4", "gases_given_off_less_taken_up": {"MoCl4(g)": -0.081, "MoCl3(g)": 0.0087}, "left_after_its_purge": {"N*": 5.6, "Cl*": 5.5, "MoCl4*": 0.68}, "change_in_solids": {}}, {"dose": "(CH3)3CNH2", "gases_given_off_less_taken_up": {"MoCl4(g)": 0.074}, "left_after_its_purge": {"N*": 5.6, "Cl*": 5.5, "MoCl4*": 0.6}, "change_in_solids": {}}]}, "simulated_window_up_to_400_°C": {"rev-vdW-DF2": "none", "r²SCAN+rVV10": "none", "optB88-vdW": "none", "RPBE": "none", "agreement": "No functional has one.", "rev-vdW-DF2, if every adsorbate crowds every other": "none", "rev-vdW-DF2, if the steps whose tops weren't found have no barrier": "none", "rev-vdW-DF2, if a metal atom can join or leave the film with one halogen, as at a kink": "none"}}